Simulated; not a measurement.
{"formula": "Hf2Co2Pt2ZnAl", "space_group": "P-4m2", "property": "plasma frequency and Fermi velocity", "method": {"name": "r²SCAN", "program": "The DFT code and BoltzTraP2 26.3.1", "known_error": "In our tests on 28 metals, its plasma frequencies missed the measured ones by 13% in the median and were mostly too high, most of all in the magnets Fe and FeSn, at 1.7 and 2.6 times the measured."}, "notes": ["BoltzTraP2 interpolated the bands from 164 irreducible k-points. The sums over the Fermi surface are at 300 K, without spin–orbit coupling, averaged over magnetic domains. The plasma frequency is Drude's, unscreened. All electrons are taken to have one mean free path λ, which isn't calculated. Correlations that make electrons heavier are left out.", "These are the figures of the magnetic order that is given, and can change much with that order.", "The remaining notes are on the crystal's structure and ground state.", "r²SCAN puts the magnetic metals Cr, Fe and Co too low in energy beside many of their compounds, so one that has been made can seem unstable, most of all where that element is among its competing phases.", "r²SCAN can give a metal moments that are too large, or that the real one lacks, and can choose the wrong order."], "values": {"plasma_frequency_eV": 3.31, "rms_fermi_velocity_1e5_m_per_s": 4.83, "resistivity_times_mean_free_path_1e-16_ohm_m2": 22.5, "lowest_plasma_frequency_eV": 3.29, "highest_plasma_frequency_eV": 3.33, "resistivity_times_mean_free_path_along_best_axis_1e-16_ohm_m2": 22.3, "resistivity_times_mean_free_path_along_worst_axis_1e-16_ohm_m2": 23.0}, "structure": {"cell": {"a": 4.418, "c": 6.239}, "sites": [["Hf", "1a", 0, 0, 0], ["Hf", "1c", 0.5, 0.5, 0.5], ["Co", "2g", 0, 0.5, 0.2505], ["Pt", "2g", 0, 0.5, 0.7444], ["Zn", "1b", 0.5, 0.5, 0], ["Al", "1d", 0, 0, 0.5]], "relaxed_in": "r²SCAN", "starting_structure": "a calculated one from the Open Quantum Materials Database"}, "ground_state": {"method": "r²SCAN", "program": "dft", "energy_above_hull_meV_per_atom": 19, "magnetic_order": "antiferromagnetic"}, "notes_on_the_results": {"notes": ["The plasma frequency is 3.29 eV in the ab plane and 3.33 along c, with a root mean square of 3.31. On their own k-mesh, these sums have 0.27 states per eV and atom at the Fermi level.", "The resistivity times λ is 22.3 × 10⁻¹⁶ Ω m² in the ab plane and 23.0 along c, with a harmonic mean of 22.5."]}, "run_times": {"this_property": ["r²SCAN single point with band energies, 3 runs (16 atoms, 360 k-points, spin-polarised): from 93 s (bands at 66 k-points) to 2.7 min (bands at 320 k-points) on 16 vCPUs (AMD EPYC), summing to 5.8 min.", "BoltzTraP2, band interpolation and Boltzmann transport, 2 runs (16 atoms, 14 bands): 6 s (66 irreducible k-points) and 6 s (164 irreducible k-points) on 4 vCPUs (Intel Xeon).", "Together these used 94 vCPU-minutes."]}}